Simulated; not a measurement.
{"formula": "Ca6Sb2AsP", "space_group": "P2_1/c", "property": "refractive index and optical absorption", "method": {"name": "r²SCAN+rVV10 by independent particles, moved to HSE06's gap, without excitons, local fields, phonons or spin–orbit coupling", "program": "dft", "known_error": "In our tests on 54 crystals with direct gaps over 1.2 eV, it missed the refractive index measured below the gap by 3% on average, while Abbe numbers were about a quarter too high, and absorption near the edge was often only half the measured."}, "notes": ["If p, d or f levels of Sb form a band edge, spin–orbit coupling mixes them, which can brighten a weak or forbidden transition, though not one that parity forbids, and can shrink the spread between polarisations.", "The onsets share the error of HSE06's gap. In our tests on 150 semiconductors to which it gave 1 to 4 eV, HSE06 missed the measured gap by 0.3 eV on average, and was up to about 1 eV too narrow in ionic ones.", "The remaining notes are on the crystal's structure and ground state.", "The gap in r²SCAN+rVV10 is typically 20 to 30% too narrow, by our tests."], "caution": "Some of these results are doubtful; see the notes after them.", "structure": {"cell": {"a": 7.446, "b": 7.862, "c": 12.933, "beta": 125.13}, "sites": [["Ca", "4e", 0.1357, 0.1926, 0.4413], ["Ca", "4e", 0.251, 0.6976, 0.4402], ["Ca", "4e", 0.3712, 0.0525, 0.2526], ["Sb", "4e", 0.2296, 0.0696, 0.7498], ["As", "2a", 0, 0, 0], ["P", "2d", 0.5, 0, 0.5]], "relaxed_in": "r²SCAN+rVV10", "starting_structure": "a calculated one from the Alexandria database"}, "values": {"refractive_index_at_long_wavelengths": 2.81, "electronic_permittivity": 7.88, "refractive_index_at_589_nm": 3.59, "refractive_index_at_589_nm_by_polarisation": {"at 10° from c": 3.54, "nearly perpendicular to the bc plane": 3.56, "along b": 3.68}, "birefringence_at_long_wavelengths": 0.061, "birefringence_at_589_nm": 0.133, "abbe_number": null, "onset_of_direct_absorption_at_1_per_μm_eV": 1.99, "onset_above_band_gap_eV": 0.3, "onset_of_direct_absorption_at_10_per_μm_eV": 2.35, "direct_absorption_at_589_nm_per_μm": 2.1, "efficiency_of_an_ideal_solar_cell_0.5_μm_thick_by_direct_absorption_percent": 19.3}, "ground_state": {"method": "r²SCAN+rVV10", "program": "dft", "energy_above_hull_meV_per_atom": 13, "magnetic_order": "none"}, "notes_on_the_results": {"notes": ["Every transition is moved up by 0.26 eV, which makes the least direct gap 1.69 eV, as in HSE06. That is also its band gap.", "The transition across r²SCAN+rVV10's least direct gap, at Γ, is forbidden or nearly so: its Kane energy 2|p|²/m is under 0.01 eV. The first transition at that point whose mean Kane energy is 1 eV or more lies 0.23 eV higher.", "Some polarisation reaches 1 per μm at 1.93 eV, and at 2.12 eV all of them do, a spread of 0.19 eV. The first polarisation lies along b and the last at 19° from c, 90° apart.", "Up to 9 eV, the mean ε₂, smoothed, has a peak of 14 at 3.4 eV.", "Light of 589 nm lies above the direct gap, so the index there is the real part of a complex one, which we haven't tested and which can change fast with the wavelength. The mean index rises by 0.4680 from 656 to 486 nm, for an Abbe number of 5.6, which doesn't count, since the crystal absorbs at or near those wavelengths.", "Sunlight (AM1.5G) offers 22.7 mA/cm² above the band gap of 1.69 eV, of which a film 500 nm thick on a mirror, with no reflection at its front, absorbs 15.2. With only the radiative loss of a perfect absorber with that gap, a film's efficiency would be 19.3%.", "Spin–orbit coupling, which is left out, narrows the least direct gap by 0.08 eV, and may move the onsets by as much."]}, "run_times": {"this_property": ["HSE06 single point with band energies (20 atoms, 24 k-points, bands at 4 k-points): 47 s on 32 vCPUs (AMD EPYC).", "r²SCAN+rVV10 single point with independent-particle optics, 2 runs (20 atoms, 36 k-points): 25 s (1 k-point for the optics, 92 empty bands) and 12 min (168 empty bands) on 16 vCPUs (AMD EPYC).", "Together these used 3.8 vCPU-hours."]}}